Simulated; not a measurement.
{"formula": "Ba2Cu2CoO2S2", "space_group": "I4/mmm", "property": "electric field gradients and quadrupole couplings", "method": {"name": "r²SCAN", "program": "dft", "known_error": "In our tests on 74 crystals, none a known magnet or with a U, 83 quadrupole couplings lay typically 10% from the measured ones, but small ones can be far off, and in four salts with nearly degenerate d orbitals Fe's Mössbauer splittings were mostly 1.6 to 3 times too large."}, "notes": ["The gradients are for atoms at rest. Vzz is the tensor's principal value of largest size. A coupling is the size of eQVzz/h, for the isotope's tabulated quadrupole moment Q (Stone, IAEA, INDC(NDS)-0833, 2021).", "The gradients are those of the magnetic state, whose order, uneven filling of the orbitals or slight distortion can give a site a gradient or an asymmetry that the structure's symmetry forbids. Where it makes a site's atoms differ, the largest is given. An NQR line leaves out the hyperfine field of that order, which would split it.", "The remaining notes are on the crystal's structure and ground state.", "r²SCAN can choose the wrong magnetic order, or give one to a crystal that really has none.", "r²SCAN puts the magnetic metals Cr, Fe and Co too low in energy beside many of their compounds, so this crystal's energy above the hull may be too high."], "caution": "Some of these results are doubtful; see the notes after them.", "structure": {"cell": {"a": 4.006, "c": 19.366}, "sites": [["Ba", "4e", 0, 0, 0.4036], ["Cu", "4d", 0, 0.5, 0.25], ["Co", "2a", 0, 0, 0], ["O", "4c", 0, 0.5, 0], ["S", "4e", 0, 0, 0.1812]], "relaxed_in": "r²SCAN", "starting_structure": "a calculated one from the Materials Project"}, "values": {"sites": {"Ba": {"Vzz_1e21_V_per_m2": -6.95, "asymmetry": 0.27, "isotope": "137Ba", "quadrupole_coupling_size_MHz": 39.7, "highest_NQR_line_MHz": 20.1}, "Cu": {"Vzz_1e21_V_per_m2": 0.84, "asymmetry": 0.05, "Vzz_axis": "along c", "isotope": "63Cu", "quadrupole_coupling_size_MHz": 4.49, "highest_NQR_line_MHz": 2.25}, "Co": {"Vzz_1e21_V_per_m2": -0.75, "asymmetry": 0.3, "isotope": "59Co", "quadrupole_coupling_size_MHz": 7.62, "highest_NQR_line_MHz": 1.62}, "O": {"Vzz_1e21_V_per_m2": 6.65, "asymmetry": 0.69, "isotope": "17O", "quadrupole_coupling_size_MHz": 4.12, "highest_NQR_line_MHz": 1.15}, "S": {"Vzz_1e21_V_per_m2": 0.99, "asymmetry": 0.98, "isotope": "33S", "quadrupole_coupling_size_MHz": 1.66, "highest_NQR_line_MHz": 0.952}}}, "ground_state": {"method": "r²SCAN", "program": "dft", "energy_above_hull_meV_per_atom": 90, "magnetic_order": "antiferromagnetic"}, "notes_on_the_results": {"notes": ["By Löwdin's projections, Cu's d orbitals hold 9.82 electrons, and dxy + dx²−y² − (dxz + dyz)/2 − dz² is 0.00, with z along the axis of Vzz. These counts move charge from anions to cations, so they compare only between sites with like neighbours, and to about 0.03 electron. A positive imbalance makes Vzz more positive, but uneven p orbitals, which aren't counted, often outweigh it.", "Where the asymmetry is near 1, Vzz's sign and axis say little.", "The remaining notes are on the crystal's structure and ground state.", "In its magnetic order, a distortion strains the crystal by up to 0.9%, which is averaged out in the structure that is given.", "Without a U, the gap in r²SCAN of a compound with moments on an open d shell can be several times too narrow."]}, "run_times": {"this_property": ["r²SCAN single point with electric field gradients (18 atoms, 128 k-points, spin-polarised): 31 s on 16 vCPUs (AMD EPYC).", "r²SCAN single point (18 atoms, 128 k-points, spin-polarised): 39 s on 16 vCPUs (AMD EPYC).", "Together these used 19 vCPU-minutes."]}}